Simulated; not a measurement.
{"formula": "ZnSc2S4", "space_group": "Fd-3m", "property": "an insulator's quasiparticle gap, as photoemission measures it", "method": {"name": "G₀W₀, starting from the crystal as relaxed in r²SCAN", "program": "dft", "settings": {"start": "HSE06"}, "as_run": ["G₀W₀ from HSE06, by the DFT code, on the structure that r²SCAN relaxed in the DFT code, with the screening's full dependence on frequency and without spin–orbit coupling or phonons."], "by_quantity": ["band gap, least direct gap: G₀W₀ from HSE06"], "in_general": "One step of many-body perturbation theory corrects a starting functional's band edges for screened exchange and correlation. Excitons, phonons and spin–orbit coupling, which usually lower absorption edges, are left out. Started from r²SCAN it averaged 0.1 eV above 24 simple solids' measured gaps, and started from HSE06 0.3, scattering by 0.2. From r²SCAN, shallow filled d levels left gaps too narrow, by 1.4 eV in CuCl and 0.5 in ZnO, probably partly because our basis is incomplete. The DFT code calculates the quasiparticle levels. Our own scripts extrapolate them in plane waves and k-points, interpolate the corrections onto the crystal's denser bands, and for heavy atoms may estimate spin–orbit coupling from its effect in r²SCAN."}, "notes": ["G₀W₀ from HSE06, by the DFT code, on the structure that r²SCAN relaxed in the DFT code, with the screening's full dependence on frequency and without spin–orbit coupling or phonons."], "values": {"band_gap_by_G₀W₀_from_HSE06_in_eV": 2.28, "least_direct_gap_by_G₀W₀_from_HSE06_in_eV": 2.28, "excess_of_the_least_direct_gap_over_the_band_gap_by_G₀W₀_from_HSE06_in_eV": 0}, "structure": {"origin_choice": 2, "cell": {"a": 10.491}, "sites": [["Zn", "8a", 0.125, 0.125, 0.125], ["Sc", "16d", 0.5, 0.5, 0.5], ["S", "32e", 0.2545, 0.2545, 0.2545]], "relaxed_in": "r²SCAN", "starting_structure": "a calculated one from the Materials Project"}, "notes_on_the_results": {"notes": ["Band gap by G₀W₀: 2.28 eV, direct, at Γ.", "In HSE06, G₀W₀'s two edge states lie 1.57 eV apart. With bare exact exchange in place of HSE06's exchange and correlation they would lie 8.3 eV apart, so screening takes back 6.0 eV. The quasiparticles' weights Z are 0.79 at the top and 0.80 at the bottom.", "Convergence: 64 k-points, with the screening and the empty bands cut off at 100 eV, give an unconverged 2.20 eV. Extrapolating the mesh, from 16 and 64 points, changes that by 0.00 eV. Extrapolating the basis, by runs with harder PAW files and cutoffs of up to 260 eV on a coarser mesh, from r²SCAN, and by a remainder that is fitted to higher cutoffs in small cells, changes it by +0.08 eV. The numerical error is about ±0.05 eV, mostly from the basis.", "Spin–orbit coupling narrows r²SCAN's gap by 0.03 eV."], "on_the_method": {"caveats": ["The numerical error is about ±0.05 eV, mostly from the basis."], "uncertainty_of_the_calculation": {"band gap": "0.05 eV"}}}, "run_times": {"this_calculation": ["G₀W₀@HSE06 quasiparticle energies with their ground state (14 atoms, 16 k-points, 713 bands, 100 eV screening cutoff): 51 s on 4 vCPUs (AMD EPYC).", "G₀W₀@HSE06 quasiparticle energies with their ground state (14 atoms, 4×4×4 k-mesh, 713 bands, 100 eV screening cutoff): 99 s on 16 vCPUs (AMD EPYC).", "G₀W₀@r²SCAN quasiparticle energies with their ground state, 3 runs (14 atoms, 4 k-points): from 14 s (771 bands, 105 eV screening cutoff) to 29 s (1,455 bands, 165 eV screening cutoff) on 4 vCPUs (AMD EPYC), summing to 59 s.", "G₀W₀@r²SCAN quasiparticle energies with their ground state (14 atoms, 4 k-points, 2,814 bands, 260 eV screening cutoff): 41 s on 16 vCPUs (AMD EPYC).", "r²SCAN single point with band energies (14 atoms, 5×5×5 k-mesh, bands at 3 k-points): 6 s on 4 vCPUs (Intel Xeon 6975P-C).", "r²SCAN+SOC single point with band energies (14 atoms, 4×4×4 k-mesh, with a search for the band edges over many further k-points): 8 s on 16 vCPUs (AMD EPYC).", "Together these used 47 vCPU-minutes."]}}